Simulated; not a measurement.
{"material": "amorphous SiO₂/largely crystalline HfO₂ with an oxide layer of 75% Ge and 25% Nb", "family": "dipole layers between amorphous silica and largely crystalline hafnia", "design": {"dopant": "Nb", "codopant": "Ge", "share": 75}, "added_cations_1e14_per_cm2": {"Ge": 5.44, "Nb": 1.81}, "method": "Learned potentials made this structure. NEP89 quenched the two films, and PET-MAD relaxed them, and then, with every mass set to 25 u, melted the middle of the stack at 5000 K, held it at 3200 K for 4.5 ps, cooled it to 1400 K in 9 ps and then to 100 K, and relaxed it. r²SCAN at 500 eV (PAW, Γ point, dipole correction) then relaxed it for up to 12 steps, towards 0.12 eV/Å. Atoms tagged 0 stayed where the potentials put them, and those tagged 2 moved as one body. The undoped stacks' and crystalline oxides' values were calculated beforehand in the DFT code, with the same PAW files. A threshold shift is the vacuum step of a blank, which is the same stack with a layer of HfO₂, less this stack's.", "check_against_measurements": "This method missed its check: for six elements, differences between mean shifts were 0.32 V off, where 0.25 was allowed and predicting no change gives 0.44. That supports a large change's direction, and not its size. The other quantities are unchecked. No measured shift was compared for Ge. No measured shift was compared for Nb.", "limits": "There is no silicon channel, gate metal or fixed charge, and the layer was put at the interface by hand. The potentials have no explicit long-range electrostatics. PET-MAD's energies favour large dipoles more than r²SCAN's do, so it probably exaggerates differences between layers. The slab's free faces can set its gap. The melt's height is fixed by an assumed volume for each oxide, which the added thickness mostly repeats.", "note": "This is one small glass. Its step scatters from glass to glass by 0.6 to 1.2 V, depending on the layer, so only the mean of many is a prediction. A state's shares are as the DFT code divides it among the atoms, and another division would give other shares.", "zero_of_the_shifts": "The blank only adds HfO₂ to HfO₂, which should shift nothing, yet its vacuum step lies 0.26 ± 0.05 V from that of the stack with no layer, for an unknown cause. So the zero of these shifts is unsure by about that much, and those from the blank were mostly more negative than the measured ones. This layer's mean shift is negative from the blank and positive from the stack with no layer, so the calculation doesn't show which way it moves a threshold.", "threshold_shift_of_all_cells_V": {"mean": -0.084, "standard_error": 0.078, "cells": 128, "mean_from_the_stack_with_no_layer": 0.18}, "r2SCAN": {"vacuum_step_hafnia_less_silica_eV": -0.309, "slab_gap_eV": 3.332, "highest_filled_state_shares": {"Si": 0.0, "O": 0.95, "Hf": 0.05, "Ge": 0.0, "Nb": 0.0}, "lowest_empty_state_shares": {"Si": 0.01, "O": 0.31, "Hf": 0.05, "Ge": 0.02, "Nb": 0.63}, "threshold_shift_V": -0.938, "largest_force_left_eV_per_angstrom": 0.065, "dopants": {"Ge": {"effective_coordination_number": 4.56, "oxygen_bond_angstrom": 1.797, "share_of_its_oxygens_on_Si": 0.09, "share_of_its_oxygens_on_Hf": 0.64}, "Nb": {"effective_coordination_number": 5.16, "oxygen_bond_angstrom": 1.944, "share_of_its_oxygens_on_Si": 0.11, "share_of_its_oxygens_on_Hf": 0.44}}, "Si_O_Si_bridges": 45, "oxygens_on_one_Si": 6, "O_O_bonds": 0}, "structure_from_the_learned_potentials": {"cell_angstrom": [10.5, 10.5, 29.0], "elements": "Si O O O O O O Si O Si O O Si O Si Si O O O O O O O Si O Si Si Si O Si O O Si O Si O O O Si Si O O O O O O Si Si O O O O O O Si Si O O O O O Si Si O O O O Si O Si O Si Hf O O Hf O O Hf Hf Hf O O Hf O O Hf O O O O O O Hf Hf O O Hf O O O O O O O O Hf O O Hf O O Hf Hf O O Hf O O O O O O Hf O Hf O O O Hf O O O Hf Hf Hf Hf O O O O O Hf Hf Ge Nb O O Nb O Ge O Ge O O O O O O Ge O O O O Ge O Ge O O", "tags": "1110101010101110100110010101011000111110100101100001110011010011010000012111122211122211212122121112111211122212212212112221211112122121212122221111111111111111111111111", "positions_angstrom": [[7.424, 3.2, 14.839], [2.251, 1.066, 12.056], [0.364, 5.346, 12.97], [4.388, 4.452, 6.0], [2.968, 9.192, 11.28], [7.135, 4.186, 5.933], [2.11, 3.459, 11.354], [8.097, 5.47, 6.309], [7.342, 2.107, 11.867], [2.338, 1.19, 5.744], [6.252, 1.282, 9.735], [5.652, 2.505, 7.378], [5.578, 7.444, 9.566], [6.854, 6.476, 9.873], [8.32, 3.354, 11.733], [0.326, 8.301, 8.37], [8.266, 9.439, 11.496], [5.387, 7.601, 7.978], [7.51, 8.94, 6.911], [5.941, 0.02, 12.159], [1.934, 6.859, 11.453], [2.685, 3.723, 7.712], [7.8, 0.941, 7.502], [0.636, 3.58, 10.593], [9.202, 10.196, 5.356], [6.013, 1.4, 11.33], [0.176, 9.542, 5.687], [0.488, 6.192, 11.638], [9.549, 5.746, 5.608], [3.125, 2.198, 11.194], [9.88, 7.377, 11.697], [5.148, 8.707, 5.716], [6.307, 1.23, 8.149], [0.181, 9.492, 7.301], [1.741, 9.996, 11.928], [3.32, 5.081, 14.792], [9.563, 8.425, 9.361], [4.068, 7.064, 10.042], [7.351, 5.143, 9.099], [5.132, 10.328, 5.972], [8.209, 3.804, 13.393], [1.743, 5.409, 5.772], [5.978, 4.854, 8.214], [0.298, 5.153, 10.38], [0.517, 6.892, 7.579], [3.239, 1.787, 9.619], [2.703, 7.819, 10.419], [0.481, 6.482, 6.005], [0.49, 7.967, 5.22], [2.345, 2.781, 5.287], [3.814, 0.568, 5.427], [5.982, 8.73, 10.437], [1.738, 8.308, 9.211], [9.88, 2.974, 11.465], [2.765, 4.144, 6.142], [6.256, 7.944, 6.647], [7.831, 4.207, 10.392], [3.462, 4.483, 17.145], [8.501, 5.274, 7.884], [4.67, 2.272, 11.636], [6.557, 0.323, 5.309], [7.849, 10.387, 6.24], [6.702, 9.12, 11.834], [0.344, 9.836, 11.146], [1.267, 0.123, 5.115], [0.856, 2.727, 9.235], [5.297, 0.058, 7.598], [2.272, 2.344, 8.458], [1.971, 1.234, 7.328], [5.749, 4.013, 6.824], [7.004, 6.656, 6.029], [9.61, 8.778, 10.942], [10.038, 2.318, 23.45], [7.269, 0.516, 20.264], [7.348, 4.034, 20.173], [0.543, 6.241, 19.682], [10.031, 8.044, 19.5], [3.64, 4.067, 23.876], [2.198, 7.566, 22.355], [4.789, 5.815, 23.443], [5.953, 6.013, 19.707], [6.771, 5.518, 18.02], [4.692, 1.941, 16.475], [10.036, 5.817, 23.458], [6.038, 5.816, 21.858], [6.08, 0.565, 23.824], [0.936, 2.141, 19.639], [1.782, 4.247, 20.03], [8.888, 7.569, 23.885], [6.276, 7.414, 15.859], [8.892, 0.574, 23.885], [4.931, 0.872, 18.721], [8.889, 4.066, 23.88], [4.787, 9.313, 23.448], [3.204, 0.715, 17.509], [0.788, 9.311, 21.873], [3.891, 5.934, 19.34], [8.161, 4.161, 18.318], [9.565, 5.394, 18.87], [0.831, 4.069, 23.823], [7.358, 7.528, 20.237], [2.231, 7.487, 14.784], [8.842, 0.613, 16.954], [3.316, 9.314, 22.061], [9.999, 2.9, 18.378], [9.836, 0.129, 19.785], [6.543, 0.778, 16.9], [8.567, 2.319, 22.061], [0.832, 0.568, 23.823], [7.453, 7.568, 22.351], [2.647, 9.267, 18.279], [3.64, 7.566, 23.875], [10.039, 9.317, 23.46], [8.228, 9.326, 19.609], [8.566, 9.32, 22.074], [3.312, 5.816, 22.059], [1.725, 1.566, 14.322], [0.795, 2.316, 21.867], [2.027, 2.236, 16.206], [2.046, 0.577, 20.325], [0.786, 5.82, 21.871], [3.319, 2.315, 22.066], [6.081, 4.072, 23.823], [6.015, 2.109, 19.774], [3.641, 0.564, 23.879], [0.987, 9.518, 19.594], [1.024, 0.756, 17.95], [2.716, 2.462, 18.681], [1.762, 6.521, 18.056], [7.454, 0.569, 22.357], [2.116, 7.718, 20.217], [8.565, 5.819, 22.07], [6.08, 7.562, 23.819], [9.905, 4.915, 14.604], [7.451, 4.069, 22.351], [10.44, 2.083, 16.605], [4.787, 2.316, 23.455], [0.32, 3.023, 14.609], [6.041, 2.322, 21.873], [4.849, 3.8, 19.727], [0.83, 7.568, 23.833], [6.041, 9.312, 21.866], [2.202, 4.065, 22.35], [2.203, 0.565, 22.352], [1.641, 9.048, 15.115], [4.191, 3.45, 15.446], [10.426, 0.663, 15.022], [2.57, 10.444, 15.568], [2.476, 6.087, 16.098], [5.131, 7.939, 18.882], [7.413, 7.713, 14.578], [7.062, 2.376, 18.046], [5.585, 8.364, 17.175], [8.592, 6.457, 14.56], [7.138, 1.65, 15.114], [5.978, 3.958, 14.971], [1.395, 9.783, 13.485], [3.845, 7.34, 16.9], [8.578, 3.711, 15.959], [9.406, 9.94, 15.77], [8.081, 9.338, 14.849], [6.592, 8.021, 13.023], [3.477, 2.514, 14.013], [0.162, 8.731, 16.055], [3.262, 7.549, 18.664], [7.173, 9.347, 17.82], [3.324, 4.172, 18.943], [5.0, 9.913, 16.573], [0.711, 5.434, 15.977]]}, "structure_after_r2SCAN": {"cell_angstrom": [10.5, 10.5, 29.0], "elements": "Si O O O O O O Si O Si O O Si O Si Si O O O O O O O Si O Si Si Si O Si O O Si O Si O O O Si Si O O O O O O Si Si O O O O O O Si Si O O O O O Si Si O O O O Si O Si O Si Hf O O Hf O O Hf Hf Hf O O Hf O O Hf O O O O O O Hf Hf O O Hf O O O O O O O O Hf O O Hf O O Hf Hf O O Hf O O O O O O Hf O Hf O O O Hf O O O Hf Hf Hf Hf O O O O O Hf Hf Ge Nb O O Nb O Ge O Ge O O O O O O Ge O O O O Ge O Ge O O", "tags": "1110101010101110100110010101011000111110100101100001110011010011010000012111122211122211212122121112111211122212212212112221211112122121212122221111111111111111111111111", "positions_angstrom": [[7.496, 3.748, 14.731], [2.302, 1.171, 12.112], [0.411, 5.493, 12.922], [4.388, 4.452, 6.0], [2.958, 9.363, 11.183], [7.135, 4.186, 5.933], [2.13, 3.532, 11.334], [8.097, 5.47, 6.309], [7.375, 2.303, 11.888], [2.338, 1.19, 5.744], [6.326, 1.369, 9.726], [5.652, 2.505, 7.378], [5.618, 7.539, 9.566], [6.86, 6.532, 9.849], [8.374, 3.539, 11.729], [0.326, 8.301, 8.37], [8.333, 9.623, 11.411], [5.387, 7.601, 7.978], [7.51, 8.94, 6.911], [5.995, 0.17, 12.108], [2.025, 6.949, 11.453], [2.685, 3.723, 7.712], [7.8, 0.941, 7.502], [0.664, 3.686, 10.559], [9.202, 10.196, 5.356], [6.083, 1.562, 11.316], [0.176, 9.542, 5.687], [0.555, 6.333, 11.594], [9.549, 5.746, 5.608], [3.163, 2.278, 11.19], [9.999, 7.565, 11.627], [5.148, 8.707, 5.716], [6.307, 1.23, 8.149], [0.181, 9.492, 7.301], [1.707, 10.137, 11.847], [3.461, 5.605, 14.642], [9.541, 8.465, 9.314], [4.127, 7.201, 10.082], [7.348, 5.193, 9.086], [5.132, 10.328, 5.972], [8.273, 4.184, 13.273], [1.743, 5.409, 5.772], [5.978, 4.854, 8.214], [0.364, 5.269, 10.345], [0.517, 6.892, 7.579], [3.228, 1.799, 9.629], [2.74, 7.935, 10.414], [0.481, 6.482, 6.005], [0.49, 7.967, 5.22], [2.345, 2.781, 5.287], [3.814, 0.568, 5.427], [6.079, 8.865, 10.343], [1.743, 8.314, 9.188], [9.924, 3.105, 11.458], [2.765, 4.144, 6.142], [6.256, 7.944, 6.647], [7.882, 4.303, 10.352], [3.665, 5.018, 17.003], [8.501, 5.274, 7.884], [4.717, 2.405, 11.561], [6.557, 0.323, 5.309], [7.849, 10.387, 6.24], [6.772, 9.298, 11.741], [0.377, 10.064, 10.918], [1.267, 0.123, 5.115], [0.867, 2.783, 9.226], [5.297, 0.058, 7.598], [2.272, 2.344, 8.458], [1.971, 1.234, 7.328], [5.749, 4.013, 6.824], [7.004, 6.656, 6.029], [9.672, 8.949, 10.86], [10.306, 2.933, 23.303], [7.533, 1.111, 20.113], [7.61, 4.611, 20.014], [0.756, 6.832, 19.545], [10.278, 8.632, 19.376], [3.908, 4.682, 23.73], [2.465, 8.181, 22.208], [5.056, 6.43, 23.296], [6.179, 6.607, 19.582], [7.002, 6.133, 17.901], [4.929, 2.436, 16.241], [10.304, 6.432, 23.312], [6.306, 6.431, 21.711], [6.348, 1.18, 23.677], [1.192, 2.738, 19.532], [2.029, 4.81, 19.893], [9.156, 8.184, 23.738], [6.505, 7.935, 15.818], [9.159, 1.189, 23.738], [5.2, 1.489, 18.533], [9.157, 4.681, 23.733], [5.054, 9.928, 23.302], [3.482, 1.246, 17.312], [1.055, 9.926, 21.726], [4.121, 6.48, 19.211], [8.374, 4.761, 18.128], [9.843, 5.93, 18.684], [1.099, 4.684, 23.676], [7.62, 8.134, 20.088], [2.638, 8.086, 14.77], [9.073, 1.023, 16.744], [3.583, 9.929, 21.914], [10.237, 3.428, 18.209], [10.102, 0.742, 19.61], [6.72, 1.326, 16.792], [8.835, 2.934, 21.914], [1.099, 1.182, 23.676], [7.721, 8.183, 22.205], [2.896, 9.827, 18.124], [3.907, 8.18, 23.729], [10.306, 9.932, 23.313], [8.47, 9.916, 19.46], [8.834, 9.935, 21.927], [3.58, 6.431, 21.913], [1.825, 2.193, 14.216], [1.062, 2.931, 21.721], [2.35, 2.754, 16.042], [2.291, 1.175, 20.177], [1.054, 6.435, 21.724], [3.586, 2.93, 21.92], [6.348, 4.687, 23.677], [6.298, 2.707, 19.628], [3.908, 1.179, 23.733], [1.241, 10.109, 19.452], [1.307, 1.257, 17.787], [2.946, 3.011, 18.524], [1.988, 7.096, 17.933], [7.722, 1.184, 22.21], [2.368, 8.309, 20.079], [8.833, 6.434, 21.923], [6.347, 8.177, 23.672], [10.031, 5.433, 14.659], [7.719, 4.684, 22.204], [10.626, 2.402, 16.6], [5.054, 2.931, 23.309], [0.37, 3.531, 14.832], [6.308, 2.937, 21.726], [5.106, 4.363, 19.561], [1.098, 8.183, 23.686], [6.308, 9.927, 21.719], [2.47, 4.68, 22.204], [2.471, 1.18, 22.206], [1.75, 9.534, 14.902], [4.238, 3.937, 15.278], [10.601, 1.1, 14.687], [2.674, 10.981, 15.192], [2.715, 6.649, 15.994], [5.34, 8.524, 18.826], [7.556, 8.16, 14.475], [7.349, 2.921, 17.9], [5.769, 8.906, 17.089], [8.789, 6.976, 14.442], [7.358, 2.19, 15.045], [6.016, 4.429, 14.751], [1.168, 9.62, 13.247], [4.132, 7.843, 16.842], [8.525, 4.438, 15.85], [9.565, 10.41, 15.455], [8.202, 9.818, 14.592], [6.67, 8.229, 12.944], [3.543, 3.091, 13.761], [0.312, 9.246, 15.908], [3.493, 8.104, 18.559], [7.339, 9.912, 17.702], [3.565, 4.724, 18.798], [5.152, 10.444, 16.457], [0.908, 6.128, 15.834]]}, "run_times": ["melt and quench of 2 cells with the learned potential PET-MAD, 64 runs (169 atoms): 3,325 to 6,371 s each on 4 vCPUs (AMD EPYC, Intel Xeon).", "r²SCAN relaxation, 128 runs (169 atoms): 109 to 1,990 s each on 16 vCPUs (AMD EPYC, Intel Xeon).", "HSE06 single point, 4 runs (169 atoms): 419 to 728 s each on 16 vCPUs (AMD EPYC, Intel Xeon)."]}